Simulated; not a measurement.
{"subject": "A step of wet etching: the Si–N bond of Si(OSiH₃)₂(OH)–NHSiH₃, attacked in water by F⁻, with 3 further water molecules", "context": "The cluster is a free molecule that stands for one site of silicon oxynitride, with no lattice to hold it. The etchant is met in ammonium fluoride and buffered HF. Clusters and etchants are crossed systematically, so this needn't be a workable etch, and one step's rate isn't a film's etch rate.", "cluster_smiles": "O[Si:1](O[SiH3])(O[SiH3])[NH:2][SiH3]", "etchant_smiles": "[F-:3]", "numbered_atoms": "1 is the centre, 2 leaves it, and 3 or an atom like it attacks. Protons on N, O, S and halogens are free to move, so the names are of the starting forms.", "total_charge": -1, "method": {"search": "A learned potential (OrbMol-v2), with a correction for the solvent that we fitted to DFT, searched at random for the complexes, intermediates and saddles, with protons passing directly or by way of the other molecules. It kept only paths on which the named etchant breaks the named bond, though a water may bind the centre too, and which leave the cluster's other bonds whole. So an attack by another of the molecules, on another bond or on a capping group may be faster. Most of that search ran on a quicker network that we taught to copy the potential, which then refined the lowest. All structures are closed shells, so no path by way of radicals, or of the solid's own electrons and holes, was searched.", "structures_and_vibrations": "B3LYP-D4 in PySCF, in a C-PCM continuum of water with SMD's radii (but at least 2 Å for metals), then converged the lowest candidates, followed each saddle downhill to both its ends by relaxations in short steps, and gave the vibrations, by differences of its forces. Its basis is def2-SVP on H to F, and def2-TZVP on heavier atoms without the main groups' f functions, with diffuse functions on N, chalcogens and halogens. Every structure, vibration and energy here is from DFT or beyond. ", "energies": "Final energies are single points by PySCF, in the def2-TZVPD basis with density fitting, in SMD's continuum of water at 25 °C, with SMD18's radii for Br and I and at least 2 Å for each metal. Elements past Kr have def2's scalar-relativistic core potentials, and there is no other relativity, no spin–orbit coupling and no counterpoise correction. The second continuum is C-PCM, with 1.2 times the van der Waals radii (1.32 Å for H, and at least 2.4 Å for metals) and no surface tensions. The values in a vacuum are on the same structures. There most ions with two or more negative charges don't bind their last electrons, which only the basis holds in. CCSD(T) is a composite estimate of its basis limit in a vacuum, with ωB97M-V's solvation energy added: Hartree–Fock in quadruple zeta, MP2's correlation extrapolated from triple and quadruple zeta (both by PySCF), and Psi4's DLPNO-CCSD(T) less its local MP2 in triple zeta, with its normal cut-offs, but for a tight one on pairs and looser ones on triples. The bases are jun-cc-pV(n+d)Z for H, B to F and Al to Cl, cc-pwCVnZ for the d block, and aug-cc-pwCVnZ less its highest diffuse shell for the heavier p block, with core potentials from Cu on. The d block's outer cores and the heavier p block's d shells are correlated, and other cores are frozen. On 14 small reactions of ours, the local approximation was 0.014 eV (0.6% of their mean size) from canonical CCSD(T) on average, and at most 0.04 eV (3%), and bound every complex a little too weakly.", "charges_and_bond_orders": "Charges, Wiberg's bond orders (both in intrinsic atomic orbitals) and frontier levels are ωB97M-V's in SMD. Atoms are numbered by their lines in that point's own structure, and angles are in degrees.", "free_energies": "A free energy adds to each method's energy the zero-point and thermal terms of a rigid rotor and harmonic oscillator, with Grimme's free-rotor entropy for soft modes, at 1 mol/L. Each state is the lowest arrangement that was found for it, with no symmetry number or entropy of conformers, so values are for one bond. Changes of conformer and of hydrogen bonds, the moves of protons away from an intermediate's centre or within the reactants' and products' complexes, and a metal's uptake of water are all taken to be fast.", "barriers_and_rates": "The barrier is the largest rise in free energy along the path, from the separate reactants, their complex, or any intermediate that is reached before that rise's top. B3LYP-D4, with estimated thermal terms, judges which minima off the path are so reached. But where such a minimum seemed deep enough to raise the barrier, and its way in lay within about 30 kJ/mol of that top, ωB97M-V at 25 °C settles it for all methods. Every method's barrier is along the path that is lowest by ωB97M-V, which needn't be its own lowest. Rates are Eyring's, with no tunnelling or recrossing. The continuum is that of pure water at 25 °C at every temperature, which is a rough stand-in for a hot or concentrated bath, and its own entropy is counted in the energy. Bringing molecules together costs a gas's entropy here, so a barrier from the separate reactants probably grows too fast with temperature, by roughly 15 kJ/mol in 100 K, and these rates give no reliable activation energy."}, "known_errors": "These calculations missed their check against measurements, in every method. On 31 measured rates of molecules in water, ωB97M-V's barriers are 13 kJ/mol (17%) off on average, which is over a hundredfold in rate. It orders 49 of 53 clearly different pairs of molecules' rates rightly, but its differences are about as far off as the measured ones are large. Against 19 etch rates of Si, Ge and their compounds, each taken as one site's barrier, it's 27 kJ/mol (30%) off, and orders only 16 of 21 clear pairs rightly, so it doesn't predict selectivities. Its 22 activation energies are 30 kJ/mol (51%) too low on average. No molecule tested an oxidation, fluoride's attack on Si, or any bond of Si or Ge but Si–O, and nothing tested HfO₂, ZrO₂, a low-k film or any III–V compound but AlN. For Si–N bonds, ωB97M-V's barriers are 38 kJ/mol (40%) too low on average against six etch rates of silicon nitride, and they wrongly make it faster than silica in dilute HF. In our own tests, three new searches in place of the one, with an earlier and less thorough way of following them up, moved 102 barriers by 4 kJ/mol (6%) on average, 13 of them by over 10, and by at most 26. Converging and vibrating the structures again in a triple-zeta basis on every atom moved 21 smaller cases' barriers by 1.2 kJ/mol (1.4%) on average, and by at most 4. The forces leave out the grid's response. Adding it, on a finer grid, moved 34 structures' free energies by 0.3 kJ/mol on average (0.4% of a typical barrier), and by at most 3.", "separate_reactants": {"about": "The zero of every level is the cluster alone at 1 mol/L, and the etchant together with its waters at 1 mol/L, each in the continuum.", "cluster": {"centre": "Si2", "centre's_charge": 1.91, "centre's_neighbours": [{"atoms": "Si2–N3", "group": "NH(Si), which leaves", "length_ang": 1.701, "bond_order": 0.78, "charge": -1.21, "hydrogen_bonds_accepted": 0}, {"atoms": "Si2–O1", "group": "OH", "length_ang": 1.638, "bond_order": 0.76, "charge": -0.9, "hydrogen_bonds_accepted": 0, "angle_from_the_leaving_atom": 113}, {"atoms": "Si2–O5", "group": "O(Si)", "length_ang": 1.63, "bond_order": 0.71, "charge": -1.02, "hydrogen_bonds_accepted": 0, "angle_from_the_leaving_atom": 105}, {"atoms": "Si2–O7", "group": "O(Si)", "length_ang": 1.63, "bond_order": 0.72, "charge": -1.02, "hydrogen_bonds_accepted": 0, "angle_from_the_leaving_atom": 114}], "highest_filled_eV": -9.947, "lowest_empty_eV": 0.745}, "etchant_with_its_waters": {"molecules": "F⁻ + 3 H₂O", "highest_filled_eV": -11.043, "imaginary_modes_counted_as_real_per_cm": ["44i"]}}, "mechanism": "associative: the centre takes a new group, and the bond breaks afterwards", "lowest_path_found": [{"point": "the reactants' complex", "molecules": "Si₄H₁₁NO₃ + F⁻ + 3 H₂O", "free_energy_at_25_C_kJ_per_mol": {"ωB97M-V": 22.6, "PBE0-D3(BJ)": 20.3, "r²SCAN-D4": 14.9, "LC-ωPBE-D3(BJ)": 26.0, "ωB97M-V in C-PCM": 22.1}, "energy_without_thermal_terms_by_ωB97M-V_kJ_per_mol": -52.9, "centre": "Si2", "centre's_charge": 1.88, "centre's_neighbours": [{"atoms": "Si2–N7", "group": "NH(Si), which leaves", "length_ang": 1.708, "bond_order": 0.77, "charge": -1.2, "hydrogen_bonds_accepted": 0}, {"atoms": "Si2–O1", "group": "OH", "length_ang": 1.613, "bond_order": 0.83, "charge": -0.95, "hydrogen_bonds_accepted": 0, "angle_from_the_leaving_atom": 108}, {"atoms": "Si2–O3", "group": "O(Si)", "length_ang": 1.631, "bond_order": 0.71, "charge": -1.01, "hydrogen_bonds_accepted": 0, "angle_from_the_leaving_atom": 111}, {"atoms": "Si2–O5", "group": "O(Si)", "length_ang": 1.656, "bond_order": 0.67, "charge": -1.01, "hydrogen_bonds_accepted": 1, "angle_from_the_leaving_atom": 111}]}, {"point": "saddle 1", "what": "Between the two ends of its descents, Si2–F9 forms.", "unstable_mode_per_cm": "117i", "that_mode_mostly_changes": ["Si2–F9"], "free_energy_at_25_C_kJ_per_mol": {"ωB97M-V": 34.9, "PBE0-D3(BJ)": 44.9, "r²SCAN-D4": 31.9, "LC-ωPBE-D3(BJ)": 46.3, "ωB97M-V in C-PCM": 36.1}, "energy_without_thermal_terms_by_ωB97M-V_kJ_per_mol": -46.0, "centre": "Si2", "centre's_charge": 1.85, "centre's_neighbours": [{"atoms": "Si2–N7", "group": "NH(Si), which leaves", "length_ang": 1.71, "bond_order": 0.78, "charge": -1.18, "hydrogen_bonds_accepted": 0}, {"atoms": "Si2–O1", "group": "OH", "length_ang": 1.657, "bond_order": 0.73, "charge": -0.91, "hydrogen_bonds_accepted": 0, "angle_from_the_leaving_atom": 121}, {"atoms": "Si2–O3", "group": "O(Si)", "length_ang": 1.677, "bond_order": 0.63, "charge": -1.02, "hydrogen_bonds_accepted": 0, "angle_from_the_leaving_atom": 98}, {"atoms": "Si2–O5", "group": "O(Si)", "length_ang": 1.648, "bond_order": 0.69, "charge": -1.01, "hydrogen_bonds_accepted": 0, "angle_from_the_leaving_atom": 119}, {"atoms": "Si2–F9", "group": "F", "length_ang": 2.266, "bond_order": 0.19, "charge": -0.66, "hydrogen_bonds_accepted": 2, "angle_from_the_leaving_atom": 82}]}, {"point": "intermediate 1", "what": "an adduct", "molecules": "Si₄H₁₁NO₃F⁻ + 3 H₂O", "free_energy_at_25_C_kJ_per_mol": {"ωB97M-V": 21.8, "PBE0-D3(BJ)": 31.0, "r²SCAN-D4": 20.5, "LC-ωPBE-D3(BJ)": 33.3, "ωB97M-V in C-PCM": 18.5}, "energy_without_thermal_terms_by_ωB97M-V_kJ_per_mol": -66.5, "centre": "Si2", "centre's_charge": 1.84, "centre's_neighbours": [{"atoms": "Si2–N7", "group": "NH(Si), which leaves", "length_ang": 1.73, "bond_order": 0.76, "charge": -1.18, "hydrogen_bonds_accepted": 0}, {"atoms": "Si2–O1", "group": "OH", "length_ang": 1.693, "bond_order": 0.67, "charge": -0.88, "hydrogen_bonds_accepted": 1, "angle_from_the_leaving_atom": 125}, {"atoms": "Si2–O3", "group": "O(Si)", "length_ang": 1.752, "bond_order": 0.52, "charge": -1.02, "hydrogen_bonds_accepted": 0, "angle_from_the_leaving_atom": 91}, {"atoms": "Si2–O5", "group": "O(Si)", "length_ang": 1.695, "bond_order": 0.62, "charge": -1.0, "hydrogen_bonds_accepted": 1, "angle_from_the_leaving_atom": 120}, {"atoms": "Si2–F9", "group": "F", "length_ang": 1.771, "bond_order": 0.44, "charge": -0.63, "hydrogen_bonds_accepted": 1, "angle_from_the_leaving_atom": 89}]}, {"point": "saddle 2", "what": "Between the two ends of its descents, H29 moves from O10 to N7.", "unstable_mode_per_cm": "963i", "that_mode_mostly_changes": ["O10–H29", "N7–H29"], "free_energy_at_25_C_kJ_per_mol": {"ωB97M-V": 66.0, "PBE0-D3(BJ)": 64.3, "r²SCAN-D4": 50.1, "LC-ωPBE-D3(BJ)": 71.3, "ωB97M-V in C-PCM": 61.3}, "energy_without_thermal_terms_by_ωB97M-V_kJ_per_mol": -10.1, "centre": "Si2", "centre's_charge": 1.86, "centre's_neighbours": [{"atoms": "Si2–N7", "group": "NH₂(Si), which leaves", "length_ang": 1.911, "bond_order": 0.5, "charge": -1.05, "hydrogen_bonds_accepted": 0}, {"atoms": "Si2–O1", "group": "OH", "length_ang": 1.672, "bond_order": 0.71, "charge": -0.9, "hydrogen_bonds_accepted": 1, "angle_from_the_leaving_atom": 93}, {"atoms": "Si2–O3", "group": "O(Si)", "length_ang": 1.672, "bond_order": 0.67, "charge": -1.02, "hydrogen_bonds_accepted": 0, "angle_from_the_leaving_atom": 90}, {"atoms": "Si2–O5", "group": "O(Si)", "length_ang": 1.673, "bond_order": 0.65, "charge": -1.01, "hydrogen_bonds_accepted": 0, "angle_from_the_leaving_atom": 88}, {"atoms": "Si2–F9", "group": "F", "length_ang": 1.74, "bond_order": 0.47, "charge": -0.63, "hydrogen_bonds_accepted": 0, "angle_from_the_leaving_atom": 178}], "other_changing_bonds": [{"atoms": "N7–H29", "length_ang": 1.244, "bond_order": 0.48}, {"atoms": "O10–H29", "length_ang": 1.271, "bond_order": 0.38}]}, {"point": "intermediate 2", "what": "an adduct", "molecules": "Si₄H₁₂NO₃F + OH⁻ + 2 H₂O", "free_energy_at_25_C_kJ_per_mol": {"ωB97M-V": 58.2, "PBE0-D3(BJ)": 59.6, "r²SCAN-D4": 46.0, "LC-ωPBE-D3(BJ)": 64.9, "ωB97M-V in C-PCM": 52.7}, "energy_without_thermal_terms_by_ωB97M-V_kJ_per_mol": -21.6, "centre": "Si2", "centre's_charge": 1.87, "centre's_neighbours": [{"atoms": "Si2–N7", "group": "NH₂(Si), which leaves", "length_ang": 1.989, "bond_order": 0.41, "charge": -0.95, "hydrogen_bonds_accepted": 0}, {"atoms": "Si2–O1", "group": "OH", "length_ang": 1.636, "bond_order": 0.8, "charge": -0.96, "hydrogen_bonds_accepted": 0, "angle_from_the_leaving_atom": 93}, {"atoms": "Si2–O3", "group": "O(Si)", "length_ang": 1.667, "bond_order": 0.66, "charge": -1.02, "hydrogen_bonds_accepted": 0, "angle_from_the_leaving_atom": 87}, {"atoms": "Si2–O5", "group": "O(Si)", "length_ang": 1.673, "bond_order": 0.65, "charge": -1.02, "hydrogen_bonds_accepted": 0, "angle_from_the_leaving_atom": 85}, {"atoms": "Si2–F9", "group": "F", "length_ang": 1.725, "bond_order": 0.48, "charge": -0.63, "hydrogen_bonds_accepted": 0, "angle_from_the_leaving_atom": 175}]}, {"point": "saddle 3", "what": "Between the two ends of its descents, H13 moves from O1 to O11.", "unstable_mode_per_cm": "460i", "that_mode_mostly_changes": ["O11–H13", "O1–H13"], "free_energy_at_25_C_kJ_per_mol": {"ωB97M-V": 59.2, "PBE0-D3(BJ)": 59.9, "r²SCAN-D4": 45.2, "LC-ωPBE-D3(BJ)": 65.9, "ωB97M-V in C-PCM": 55.4}, "energy_without_thermal_terms_by_ωB97M-V_kJ_per_mol": -16.8, "centre": "Si2", "centre's_charge": 1.87, "centre's_neighbours": [{"atoms": "Si2–N7", "group": "NH₂(Si), which leaves", "length_ang": 2.045, "bond_order": 0.38, "charge": -0.95, "hydrogen_bonds_accepted": 0}, {"atoms": "Si2–O1", "group": "OH", "length_ang": 1.626, "bond_order": 0.82, "charge": -0.98, "hydrogen_bonds_accepted": 1, "angle_from_the_leaving_atom": 90}, {"atoms": "Si2–O3", "group": "O(Si)", "length_ang": 1.668, "bond_order": 0.65, "charge": -1.01, "hydrogen_bonds_accepted": 0, "angle_from_the_leaving_atom": 85}, {"atoms": "Si2–O5", "group": "O(Si)", "length_ang": 1.665, "bond_order": 0.67, "charge": -1.02, "hydrogen_bonds_accepted": 0, "angle_from_the_leaving_atom": 86}, {"atoms": "Si2–F9", "group": "F", "length_ang": 1.724, "bond_order": 0.49, "charge": -0.63, "hydrogen_bonds_accepted": 0, "angle_from_the_leaving_atom": 175}], "other_changing_bonds": [{"atoms": "O1–H13", "length_ang": 1.135, "bond_order": 0.5}, {"atoms": "O11–H13", "length_ang": 1.302, "bond_order": 0.36}]}, {"point": "intermediate 3", "what": "an adduct", "molecules": "Si₄H₁₁NO₃F⁻ + 3 H₂O", "free_energy_at_25_C_kJ_per_mol": {"ωB97M-V": 40.6, "PBE0-D3(BJ)": 46.3, "r²SCAN-D4": 33.7, "LC-ωPBE-D3(BJ)": 47.7, "ωB97M-V in C-PCM": 43.6}, "energy_without_thermal_terms_by_ωB97M-V_kJ_per_mol": -36.3, "centre": "Si2", "centre's_charge": 1.85, "centre's_neighbours": [{"atoms": "Si2–N7", "group": "NH₂(Si), which leaves", "length_ang": 2.079, "bond_order": 0.34, "charge": -0.94, "hydrogen_bonds_accepted": 0}, {"atoms": "Si2–O1", "group": "O", "length_ang": 1.603, "bond_order": 0.89, "charge": -1.03, "hydrogen_bonds_accepted": 3, "angle_from_the_leaving_atom": 91}, {"atoms": "Si2–O3", "group": "O(Si)", "length_ang": 1.671, "bond_order": 0.67, "charge": -1.02, "hydrogen_bonds_accepted": 0, "angle_from_the_leaving_atom": 85}, {"atoms": "Si2–O5", "group": "O(Si)", "length_ang": 1.674, "bond_order": 0.65, "charge": -1.01, "hydrogen_bonds_accepted": 0, "angle_from_the_leaving_atom": 84}, {"atoms": "Si2–F9", "group": "F", "length_ang": 1.735, "bond_order": 0.48, "charge": -0.63, "hydrogen_bonds_accepted": 0, "angle_from_the_leaving_atom": 172}]}, {"point": "saddle 4", "what": "Between the two ends of its descents, Si2–N7 breaks.", "unstable_mode_per_cm": "113i", "that_mode_mostly_changes": ["Si2–N7"], "free_energy_at_25_C_kJ_per_mol": {"ωB97M-V": 37.4, "PBE0-D3(BJ)": 42.7, "r²SCAN-D4": 31.2, "LC-ωPBE-D3(BJ)": 45.8, "ωB97M-V in C-PCM": 37.6}, "energy_without_thermal_terms_by_ωB97M-V_kJ_per_mol": -30.3, "note": "By ωB97M-V, with the thermal terms, it lies under a neighbouring minimum, and so is no barrier from that side.", "centre": "Si2", "centre's_charge": 1.87, "centre's_neighbours": [{"atoms": "Si2–N7", "group": "NH₂(Si), which leaves", "length_ang": 2.321, "bond_order": 0.23, "charge": -0.96, "hydrogen_bonds_accepted": 0}, {"atoms": "Si2–O1", "group": "O", "length_ang": 1.59, "bond_order": 0.93, "charge": -1.03, "hydrogen_bonds_accepted": 3, "angle_from_the_leaving_atom": 86}, {"atoms": "Si2–O3", "group": "O(Si)", "length_ang": 1.658, "bond_order": 0.66, "charge": -1.01, "hydrogen_bonds_accepted": 0, "angle_from_the_leaving_atom": 81}, {"atoms": "Si2–O5", "group": "O(Si)", "length_ang": 1.655, "bond_order": 0.67, "charge": -1.02, "hydrogen_bonds_accepted": 0, "angle_from_the_leaving_atom": 82}, {"atoms": "Si2–F9", "group": "F", "length_ang": 1.698, "bond_order": 0.52, "charge": -0.62, "hydrogen_bonds_accepted": 0, "angle_from_the_leaving_atom": 173}], "other_imaginary_modes_counted_as_real_per_cm": ["39i", "25i"]}, {"point": "the products' complex", "molecules": "Si₃H₆O₃F⁻ + SiH₅N + 3 H₂O", "free_energy_at_25_C_kJ_per_mol": {"ωB97M-V": 7.6, "PBE0-D3(BJ)": 6.8, "r²SCAN-D4": -1.1, "LC-ωPBE-D3(BJ)": 16.5, "ωB97M-V in C-PCM": 9.2}, "energy_without_thermal_terms_by_ωB97M-V_kJ_per_mol": -70.8, "centre": "Si2", "centre's_charge": 1.93, "centre's_neighbours": [{"atoms": "Si2–N7", "group": "NH₂(Si), which leaves", "length_ang": 4.628, "bond_order": 0, "charge": -1.01, "hydrogen_bonds_accepted": 1}, {"atoms": "Si2–O1", "group": "O", "length_ang": 1.568, "bond_order": 1.02, "charge": -1.09, "hydrogen_bonds_accepted": 2}, {"atoms": "Si2–O3", "group": "O(Si)", "length_ang": 1.635, "bond_order": 0.69, "charge": -1.02, "hydrogen_bonds_accepted": 0}, {"atoms": "Si2–O5", "group": "O(Si)", "length_ang": 1.638, "bond_order": 0.69, "charge": -1.03, "hydrogen_bonds_accepted": 0}, {"atoms": "Si2–F9", "group": "F", "length_ang": 1.631, "bond_order": 0.59, "charge": -0.6, "hydrogen_bonds_accepted": 0}]}], "barrier": {"at_25_C_kJ_per_mol": {"ωB97M-V": 66.0, "PBE0-D3(BJ)": 64.3, "r²SCAN-D4": 50.1, "LC-ωPBE-D3(BJ)": 71.3, "ωB97M-V in C-PCM": 61.3}, "range_over_the_methods_kJ_per_mol": 21.2, "that_range_as_percent_of_ωB97M-V's_barrier": 32, "by_ωB97M-V_it_runs": "from the separate reactants to saddle 2", "its_parts_by_ωB97M-V_kJ_per_mol": {"energy_in_a_vacuum": -88.4, "the_continuum": 78.3, "zero_point_energy": 8.3, "thermal_enthalpy": -8.4, "minus_T_times_entropy": 76.1}, "the_same_rise_by_the_structures'_B3LYP-D4_kJ_per_mol": 80.9}, "rates": [{"celsius": 25, "barrier_by_ωB97M-V_kJ_per_mol": 66.0, "log10_of_the_rate_per_second_with_1_mol_per_L_of_etchant": {"ωB97M-V": 1.2, "PBE0-D3(BJ)": 1.5, "r²SCAN-D4": 4.0, "LC-ωPBE-D3(BJ)": 0.3, "ωB97M-V in C-PCM": 2.1}, "log10_of_the_dilute_rate_constant_from_the_separate_reactants_by_ωB97M-V_L_per_mol_s": 1.2}, {"celsius": 80, "barrier_by_ωB97M-V_kJ_per_mol": 78.9, "log10_of_the_rate_per_second_with_1_mol_per_L_of_etchant": {"ωB97M-V": 1.2, "PBE0-D3(BJ)": 1.4, "r²SCAN-D4": 3.5, "LC-ωPBE-D3(BJ)": 0.4, "ωB97M-V in C-PCM": 1.9}}], "net_reaction": {"about": "That bond's reaction with the neutral reagent, between separate molecules in the continuum with no explicit water, each at 1 mol/L but for water, which is pure. Against eight measured equilibria, ωB97M-V's net reactions are 28 kJ/mol (109%) too favourable for the four in which HF replaces a borate's OH, and 6 (47%) off on average for the rest. Against the NBS tables (Wagman et al., J. Phys. Chem. Ref. Data 11, Suppl. 2, 1982), ωB97M-V in SMD hydrates a lone HF 14 kJ/mol (43%) too weakly, and a water 4 kJ/mol (16%) too strongly, which by itself makes the side with HF too high.", "smiles": "F + O[Si](N[SiH3])(O[SiH3])O[SiH3] >> N[SiH3] + O[Si](F)(O[SiH3])O[SiH3]", "free_energy_at_25_C_kJ_per_mol": {"ωB97M-V": -66.9, "PBE0-D3(BJ)": -62.2, "r²SCAN-D4": -71.9, "LC-ωPBE-D3(BJ)": -60.1, "CCSD(T)": -67.8, "ωB97M-V in C-PCM": -69.2}, "energy_without_thermal_terms_by_ωB97M-V_kJ_per_mol": -57.8}, "other_saddles_or_held_points": {"about": "These are the structures' own B3LYP-D4 energies, with no thermal terms, above the reactants' complex. None is on the paths above.", "list": [{"between": ["the products' complex", "an adduct"], "is_a_saddle": true, "energy_kJ_per_mol": 42.0, "changing_bonds_ang": ["Si–N 2.64"]}, {"between": ["the reactants' complex", "an adduct"], "is_a_saddle": true, "energy_kJ_per_mol": 55.1, "changing_bonds_ang": ["Si–O 1.91", "F–H 1.14", "O–H 1.21"]}, {"between": ["an adduct", "an adduct"], "is_a_saddle": true, "energy_kJ_per_mol": 57.4, "changing_bonds_ang": ["N–H 1.33", "F–H 1.12"]}, {"between": ["an adduct", "an adduct"], "is_a_saddle": true, "energy_kJ_per_mol": 69.4, "changing_bonds_ang": ["Si–F 2.47"]}, {"between": ["the reactants' complex", "intermediate 3"], "is_a_saddle": true, "energy_kJ_per_mol": 74.3, "changing_bonds_ang": ["Si–F 2.47"]}]}, "starts_in_the_search": 9231, "series": ["Si(OH)–NHSiH₃, with NHSiH₃ or OSiH₃ on the centre, in which what changes is the number of OSiH₃ groups on the centre", "Si(OSiH₃)₂(OH)–NHSiH₃ with each etchant"], "structures_ang": {"the separate cluster": ["O -2.642 -0.299 -0.688", "Si -1.043 -0.126 -0.378", "N -0.275 1.007 -1.388", "Si 0.816 2.270 -0.908", "O -0.769 0.400 1.140", "Si -0.181 0.034 2.635", "O -0.471 -1.644 -0.534", "Si 0.899 -2.505 -0.849", "H -3.190 0.500 -0.712", "H -0.459 0.936 -2.390", "H 0.129 3.364 -0.174", "H 1.883 1.741 -0.023", "H 1.424 2.828 -2.140", "H 0.655 1.166 3.096", "H 0.636 -1.202 2.563", "H -1.313 -0.168 3.570", "H 1.018 -2.733 -2.309", "H 0.794 -3.804 -0.147", "H 2.089 -1.764 -0.366"], "the reactants' complex": ["O 0.257 2.021 -0.843", "Si 0.577 0.909 0.280", "O -0.651 0.730 1.338", "Si -1.448 -0.236 2.403", "O 0.755 -0.593 -0.396", "Si 2.022 -1.486 -0.979", "N 2.007 1.377 1.088", "Si 2.653 0.770 2.574", "F -1.457 1.619 -2.598", "O -3.296 0.456 -1.181", "O -1.767 -1.843 -1.013", "O -0.860 -0.771 -3.597", "H -0.443 1.854 -1.568", "H -0.967 -1.633 2.295", "H -1.209 0.263 3.778", "H -2.897 -0.179 2.101", "H 1.454 -2.722 -1.560", "H 2.755 -0.723 -2.018", "H 2.948 -1.824 0.128", "H 2.547 2.108 0.623", "H 4.053 0.303 2.408", "H 2.643 1.790 3.655", "H 1.800 -0.372 2.985", "H -3.376 0.937 -0.344", "H -2.623 0.966 -1.714", "H -2.362 -1.055 -1.001", "H -0.907 -1.493 -0.713", "H -1.051 0.147 -3.281", "H -1.154 -1.323 -2.847"], "saddle 1": ["O 0.195 1.897 -1.379", "Si 0.171 0.290 -0.975", "O 1.232 -0.277 -2.143", "Si 1.146 -1.290 -3.426", "O -1.206 -0.490 -1.433", "Si -2.831 -0.317 -1.257", "N 1.012 -0.271 0.405", "Si 2.495 -1.154 0.384", "F -1.225 1.127 0.602", "O -1.740 -0.517 2.586", "O 0.523 0.555 3.878", "O 0.143 2.765 2.146", "H -0.381 2.423 -0.804", "H 0.680 -2.641 -3.023", "H 0.224 -0.764 -4.466", "H 2.506 -1.405 -4.005", "H -3.268 1.085 -1.458", "H -3.449 -1.151 -2.320", "H -3.312 -0.819 0.050", "H 0.639 -0.037 1.321", "H 3.630 -0.392 -0.200", "H 2.834 -1.469 1.797", "H 2.396 -2.434 -0.364", "H -1.631 -1.416 2.242", "H -1.599 0.074 1.800", "H 0.517 1.381 3.347", "H -0.250 0.066 3.517", "H -0.386 2.185 1.538", "H 0.935 2.996 1.638"], "intermediate 1": ["O 0.890 0.236 -1.391", "Si 0.116 0.700 0.042", "O -1.450 0.331 -0.652", "Si -2.059 -0.176 -2.072", "O -0.049 -0.530 1.197", "Si -1.423 -1.362 1.588", "N -0.406 2.310 0.403", "Si -1.970 2.955 0.079", "F 1.700 1.080 0.735", "O 4.020 -0.290 0.675", "O 2.144 -2.303 1.237", "O 1.254 -2.599 -1.442", "H 1.842 0.410 -1.394", "H -1.613 -1.550 -2.420", "H -1.692 0.722 -3.200", "H -3.542 -0.189 -1.962", "H -1.061 -2.197 2.762", "H -2.530 -0.459 1.981", "H -1.876 -2.271 0.509", "H 0.256 2.926 0.871", "H -1.950 4.370 0.550", "H -3.079 2.276 0.798", "H -2.331 2.987 -1.363", "H 3.232 0.297 0.711", "H 4.586 0.002 1.406", "H 1.410 -1.659 1.333", "H 2.927 -1.729 1.094", "H 1.046 -1.648 -1.547", "H 1.612 -2.640 -0.528"], "saddle 2": ["O -0.163 -1.890 0.393", "Si -0.617 -0.532 -0.472", "O -2.193 -0.345 -0.996", "Si -2.979 -0.758 -2.382", "O 0.525 0.635 -0.836", "Si 1.489 0.978 -2.120", "N -1.027 0.457 1.111", "Si -0.715 2.191 1.087", "F -0.228 -1.384 -1.938", "O 0.329 -0.778 2.816", "O 2.745 -0.004 2.079", "O 2.685 -2.131 0.239", "H -0.077 -1.744 1.364", "H -4.374 -0.273 -2.241", "H -2.373 -0.111 -3.572", "H -3.012 -2.228 -2.587", "H 2.493 -0.085 -2.362", "H 0.691 1.185 -3.355", "H 2.201 2.240 -1.797", "H -2.001 0.278 1.375", "H -1.481 2.791 2.213", "H -1.167 2.847 -0.162", "H 0.721 2.454 1.322", "H -0.058 -0.743 3.702", "H 1.710 -2.190 0.170", "H 1.842 -0.254 2.442", "H 2.600 0.838 1.622", "H 2.810 -1.373 0.854", "H -0.378 -0.070 2.032"], "intermediate 2": ["O 0.680 -1.729 0.446", "Si 0.417 -0.533 -0.638", "O -1.035 -0.450 -1.453", "Si -1.537 -0.862 -2.962", "O 1.518 0.706 -0.858", "Si 2.680 1.033 -1.975", "N -0.410 0.659 0.722", "Si -0.642 2.359 0.211", "F 1.143 -1.445 -1.910", "O 1.124 0.436 3.291", "O -2.608 -0.971 1.957", "O -0.275 -1.693 2.837", "H 0.303 -1.710 1.398", "H -2.942 -0.401 -3.094", "H -0.718 -0.198 -4.006", "H -1.499 -2.330 -3.175", "H 2.121 1.051 -3.349", "H 3.213 2.381 -1.659", "H 3.793 0.054 -1.913", "H -1.298 0.229 1.034", "H 0.553 3.127 0.614", "H -1.833 2.886 0.919", "H -0.866 2.437 -1.244", "H 2.049 0.234 3.089", "H -0.136 -2.525 3.310", "H -2.876 -1.610 1.282", "H -1.745 -1.342 2.346", "H 0.634 -0.452 3.212", "H 0.192 0.659 1.566"], "saddle 3": ["O 0.546 1.296 -0.438", "Si 0.496 -0.267 -0.882", "O -0.927 -1.135 -0.808", "Si -2.183 -1.399 -1.835", "O 1.891 -1.117 -1.207", "Si 2.681 -1.518 -2.594", "N 0.754 -0.846 1.063", "Si -0.744 -1.143 1.994", "F 0.246 0.091 -2.550", "O -1.870 2.579 -0.008", "O 1.234 1.863 1.828", "O -1.028 2.881 2.681", "H 0.891 1.590 0.603", "H -1.759 -2.188 -3.018", "H -3.198 -2.174 -1.081", "H -2.794 -0.125 -2.289", "H 1.821 -2.328 -3.492", "H 3.156 -0.318 -3.324", "H 3.857 -2.331 -2.199", "H 1.297 -0.095 1.522", "H -1.721 -0.076 1.715", "H -0.391 -1.104 3.436", "H -1.263 -2.485 1.667", "H 1.350 -1.680 1.063", "H -1.048 2.109 -0.281", "H 1.976 2.483 1.815", "H -0.131 2.498 2.406", "H -1.420 2.212 3.261", "H -1.718 2.727 0.952"], "intermediate 3": ["O 0.750 0.944 0.325", "Si 0.162 -0.511 0.002", "O 1.083 -1.642 -0.814", "Si 2.112 -2.818 -0.305", "O -1.464 -0.854 0.198", "Si -2.388 -1.347 1.462", "N -0.433 0.107 -1.891", "Si -1.929 1.084 -1.917", "F 0.541 -1.234 1.534", "O -0.457 2.276 2.277", "O 3.228 0.980 1.269", "O 0.910 2.956 -1.331", "H 0.356 0.610 -2.308", "H 1.404 -3.890 0.438", "H 2.724 -3.412 -1.519", "H 3.195 -2.268 0.549", "H -2.080 -2.743 1.860", "H -2.219 -0.457 2.639", "H -3.802 -1.280 1.018", "H -0.551 -0.740 -2.458", "H -3.071 0.158 -2.053", "H -2.034 1.891 -0.688", "H -1.890 1.984 -3.095", "H -0.010 1.748 1.550", "H -1.069 1.650 2.691", "H 3.507 0.053 1.311", "H 2.284 0.943 0.925", "H 0.302 3.627 -0.988", "H 0.840 2.187 -0.681"], "saddle 4": ["O 0.023 0.563 1.591", "Si -0.533 0.015 0.206", "O -0.074 -1.479 -0.351", "Si -0.795 -2.931 -0.608", "O -1.047 1.068 -0.963", "Si -2.349 1.213 -1.950", "N 1.536 0.580 -0.679", "Si 1.872 -0.208 -2.215", "F -2.093 -0.482 0.655", "O 0.822 3.089 1.710", "O -1.286 0.246 3.856", "O 2.427 -0.258 2.331", "H 0.527 2.133 1.647", "H -1.972 -2.797 -1.502", "H 0.206 -3.811 -1.256", "H -1.227 -3.551 0.670", "H -2.706 -0.096 -2.551", "H -3.526 1.741 -1.215", "H -1.993 2.163 -3.030", "H 1.522 1.602 -0.724", "H 0.635 -0.292 -3.022", "H 2.415 -1.556 -1.943", "H 2.877 0.557 -3.001", "H 2.201 0.327 0.057", "H 1.644 3.123 1.199", "H -0.828 0.349 2.967", "H -2.161 -0.110 3.644", "H 1.500 0.023 2.072", "H 2.382 -1.222 2.404"], "the products' complex": ["O -0.691 -0.113 1.912", "Si -1.832 -0.627 0.968", "O -1.536 -2.031 0.184", "Si -0.536 -3.094 -0.558", "O -2.319 0.473 -0.143", "Si -2.715 0.762 -1.709", "N 1.170 2.121 -1.237", "Si 1.496 0.442 -1.552", "F -3.194 -0.960 1.801", "O 0.353 2.315 1.509", "O 2.737 1.301 2.584", "O 1.619 -1.278 2.372", "H -0.088 1.431 1.661", "H 0.881 -2.815 -0.217", "H -0.887 -4.463 -0.111", "H -0.710 -2.998 -2.027", "H -1.791 1.779 -2.266", "H -2.616 -0.483 -2.509", "H -4.103 1.280 -1.770", "H 0.426 2.545 -1.795", "H 0.208 -0.281 -1.485", "H 2.418 -0.057 -0.506", "H 2.104 0.162 -2.883", "H 1.977 2.747 -1.247", "H 0.598 2.295 0.551", "H 1.945 1.767 2.226", "H 2.467 0.357 2.536", "H 1.901 -1.695 1.544", "H 0.717 -0.882 2.167"]}, "run_times": ["search by a learned potential (OrbMol-v2) plus a model of solvation (29 atoms): 586 s on 32 vCPUs (AMD EPYC).", "convergence of saddles, with the descents to their ends, by B3LYP-D4 in C-PCM water, in PySCF, 11 runs (29 atoms): 444 to 1,378 s each on 16 vCPUs (AMD EPYC, Intel Xeon).", "relaxation of the lowest candidates by B3LYP-D4 in C-PCM water, in PySCF, 5 runs (29 atoms): 398 to 701 s each on 16 vCPUs (AMD EPYC, Intel Xeon).", "vibrations by B3LYP-D4 in C-PCM water, in PySCF, 9 runs (29 atoms): 608 to 912 s each on 32 vCPUs (AMD EPYC, Intel Xeon).", "def2-TZVPD single points in PySCF, in four functionals in SMD water, and in ωB97M-V also in C-PCM and a vacuum, 13 runs (29 atoms): 599 to 792 s each on 8 vCPUs (AMD EPYC, Intel Xeon).", "search by a learned potential (OrbMol-v2) plus a model of solvation, 3 runs (10 to 19 atoms): 109 to 198 s each on 16 vCPUs (AMD EPYC, Intel Xeon).", "relaxation of the lowest candidates by B3LYP-D4 in C-PCM water, in PySCF (19 atoms): 233 s on 8 vCPUs (Intel Xeon).", "vibrations by B3LYP-D4 in C-PCM water, in PySCF, 2 runs (14 to 19 atoms): 130 to 247 s each on 16 vCPUs (AMD EPYC).", "relaxation of the lowest candidates by B3LYP-D4 in C-PCM water, in PySCF, 4 runs (2 to 14 atoms): 12 to 327 s each on 4 vCPUs (AMD EPYC, Intel Xeon).", "vibrations by B3LYP-D4 in C-PCM water, in PySCF, 3 runs (2 to 10 atoms): 7 to 75 s each on 4 vCPUs (AMD EPYC, Intel Xeon).", "search by a learned potential (OrbMol-v2) plus a model of solvation, 2 runs (2 to 7 atoms): 11 to 22 s each on 4 vCPUs (AMD EPYC).", "def2-TZVPD single points in PySCF, in four functionals in SMD water, and in ωB97M-V also in C-PCM and a vacuum, 5 runs (2 to 19 atoms): 11 to 361 s each on 4 vCPUs (AMD EPYC, Intel Xeon)."]}